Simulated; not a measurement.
{"formula": "Gd2Te4SO14", "space_group": "P-1", "property": "band gap and magnetic moments under pressure", "method": {"name": "r²SCAN, from cells of slightly less and more volume with the shape and atoms relaxed, at 0 K", "program": "dft", "known_error": "In our tests of r²SCAN on nine mostly stiff crystals without moments, the gap's dE/d ln V was on average 1.0 eV from the measured one and its dE/dP 7 meV per GPa, though a soft crystal's error per GPa can be many times that, and those tests say nothing of a magnet's slopes."}, "notes": ["The slopes leave out spin–orbit coupling, which can change them.", "The remaining notes are on the crystal's structure and ground state.", "The gap in r²SCAN is typically 20 to 30% too narrow, by our tests.", "r²SCAN can choose the wrong magnetic order, or give one to a crystal that really has none."], "caution": "Some of these results are doubtful; see the notes after them.", "structure": {"cell": {"a": 6.893, "b": 9.419, "c": 10.004, "alpha": 90.07, "beta": 72.78, "gamma": 88.22}, "sites": [["Gd", "2i", 0.1324, 0.197, 0.4189], ["Gd", "2i", 0.2594, 0.9761, 0.7198], ["Te", "2i", 0.1261, 0.2523, 0.0432], ["Te", "2i", 0.2599, 0.8933, 0.2153], ["Te", "2i", 0.4281, 0.6371, 0.8592], ["Te", "2i", 0.4432, 0.6951, 0.458], ["S", "2i", 0.0213, 0.4541, 0.7169], ["O", "2i", 0.0193, 0.9222, 0.3661], ["O", "2i", 0.0344, 0.3823, 0.5832], ["O", "2i", 0.0828, 0.1221, 0.1921], ["O", "2i", 0.0879, 0.4057, 0.2794], ["O", "2i", 0.09, 0.6293, 0.1621], ["O", "2i", 0.1822, 0.1157, 0.9045], ["O", "2i", 0.2197, 0.8051, 0.5629], ["O", "2i", 0.2304, 0.4791, 0.7228], ["O", "2i", 0.2254, 0.7804, 0.8864], ["O", "2i", 0.3671, 0.1631, 0.5599], ["O", "2i", 0.3895, 0.7317, 0.2813], ["O", "2i", 0.3987, 0.0238, 0.2913], ["O", "2i", 0.4207, 0.2543, 0.0451], ["O", "2i", 0.4453, 0.3137, 0.3258]], "relaxed_in": "r²SCAN", "starting_structure": "a measured one from the Crystallography Open Database"}, "values": {"gap_slope_with_pressure_meV_per_GPa": -18.3, "gap_slope_with_log_volume_eV": 0.86, "least_direct_gap_slope_with_log_volume_eV": 0.79, "log_moment_slope_with_log_volume": 0.01, "hydrostatic_bulk_modulus_GPa": 47.0}, "ground_state": {"method": "r²SCAN", "program": "dft", "energy_above_hull_meV_per_atom": 0, "band_gap_eV": 3.97, "band_gap_with_spin_orbit_eV": 3.93, "magnetic_order": "ferrimagnetic", "kind_of_order_is_decided_in_this_method": false}, "notes_on_the_results": {"notes": ["With 2% less and more volume (steps of 0.02 in ln V), and the shape and atoms relaxed, in the same magnetic order, the pressure changes by +1.02 and −0.86 GPa, which is a bulk modulus of 47.0 GPa. Each 1% of volume changes a by 0.20%, b by 0.41% and c by 0.30%, and the angles too.", "The r²SCAN gap changes by −20 meV when squeezed and by +14 meV when stretched, so dE/d ln V is 0.86 eV and dE/dP is −18.3 meV per GPa.", "The least direct gap changes by −17 meV when squeezed and by +15 meV when stretched, so its dE/d ln V is 0.79 eV and its dE/dP is −16.9 meV per GPa.", "The integral of the spin density's size, which is 0.67 μB per atom, changes by −0.01% when squeezed and by +0.01% when stretched, so d ln m/d ln V is 0.01.", "A slope of under 1 eV in the volume is within the method's error, so even its sign is unsure.", "The remaining notes are on the crystal's structure and ground state.", "The magnetic order is undecided, since the lowest states are too close to rank with confidence. Its opposed Gd moments are equal, as in an antiferromagnet, and it counts as ferrimagnetic only because no symmetry relates their sites."]}, "run_times": {"this_property": ["r²SCAN relaxation in a fixed cell, 9 runs (42 atoms, 72 k-points, spin-polarised): from 2.4 min (7 steps) to 13 min (10 steps) on 16 vCPUs, summing to 68 min.", "r²SCAN single point with band energies, 3 runs (42 atoms, 72 k-points, spin-polarised): from 57 s (bands at 83 k-points) to 3.3 min (bands at 42 k-points) on 16 vCPUs, summing to 6.6 min.", "Together these used 20 vCPU-hours."]}}